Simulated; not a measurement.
{"formula": "BaAgSb", "space_group": "P-6m2", "property": "piezoelectric response", "method": {"name": "r²SCAN+rVV10, from the Berry phases and stresses of strained cells, the Born charges and the vibrations at Γ, at 0 K, with the response to a field in r²SCAN", "program": "dft", "known_error": "In our tests of r²SCAN on three crystals like wurtzite, d₃₃ was 2 to 20% from the measured one, and a soft crystal's coefficients, or those whose electrons' and atoms' parts largely cancel, can be much further off."}, "notes": ["The coefficients are the independent ones of one domain, in Voigt's notation, with x along a and y in the plane of a and b. e is for a held strain, and d for a free crystal. Both change sign in the inverted crystal.", "The remaining notes are on the crystal's structure and ground state.", "With spin–orbit coupling a gap in r²SCAN+rVV10 is usually too narrow, so it needn't be nearer the real one than the gap without."], "caution": "Some of these results are doubtful; see the notes after them.", "values": {"largest_longitudinal_e_C_per_m2": 0.01, "largest_longitudinal_d_pC_per_N": 0.1, "largest_shear_d_pC_per_N": 0.2, "size_of_hydrostatic_d_pC_per_N": 0.0, "largest_longitudinal_g_mV_m_per_N": 0.7, "largest_thickness_coupling_k2_percent": 0.0, "largest_shear_thickness_coupling_k2_percent": 0.0, "largest_clamped_film_e31f_C_per_m2": 0.01, "largest_harvesting_figure_GPa": 0.0, "e_C_per_m2": {"e22": 0.01}, "d_pC_per_N": {"d22": 0.1}, "elastic_constants_GPa": {"C11": 106, "C12": 35.4, "C13": 23.0, "C33": 60.4, "C44": 25.2}}, "structure": {"cell": {"a": 4.827, "c": 13.933}, "sites": [["Ba", "1a", 0, 0, 0], ["Ba", "2g", 0, 0, 0.3345], ["Ag", "1d", "1/3", "2/3", 0.5], ["Ag", "2i", "2/3", "1/3", 0.167], ["Sb", "1f", "2/3", "1/3", 0.5], ["Sb", "2h", "1/3", "2/3", 0.1696]], "relaxed_in": "r²SCAN+rVV10", "starting_structure": "a calculated one from the Alexandria database"}, "ground_state": {"method": "r²SCAN+rVV10", "program": "dft", "energy_above_hull_meV_per_atom": 11, "magnetic_order": "none"}, "notes_on_the_results": {"notes": ["The longitudinal e is largest in size along the lattice's [1 −1 0], at +0.01 C/m². Of that, +0.04 comes from the electrons with the atoms held, and −0.03 from the atoms' shifts.", "A plate's most nearly longitudinal thickness vibration has a coupling k² of under 0.1%, however the plate is cut. A shear thickness vibration's k² is under 0.1% in any cut.", "In a film that its substrate holds in the plane, the transverse coefficient e₃₁,f, which is the charge on its faces for a stretch in the plane, is up to 0.01 C/m² in size, with the film's normal along the lattice's [1 −1 0]. The harvesting figure e₃₁,f²/ε is under 0.1 GPa.", "In size, the largest longitudinal d is 0.1 pC/N, along the lattice's [1 −1 0]. The largest voltage coefficient g of a plate with electrodes on its faces, which is d over the free crystal's permittivity, both along its normal, is 0.7 mV m/N, along the lattice's [1 −1 0]. The largest shear coefficient of any cut is 0.2 pC/N in size, with the field along a, and the shear in a plane that contains the field. The crystal isn't polar, so an equal pressure on all sides gives no polarisation.", "No total e here reaches 0.1 C/m², and two programs' values can differ by 0.02 C/m², so e and the figures that follow from it are rough.", "A run warned that its k-mesh is coarse for the Berry phase, since the states at two neighbouring points overlap by only 0.80. So e and the figures that follow from it may be off, by an amount that we haven't tested.", "Spin–orbit coupling more than halves the gap in r²SCAN+rVV10, so these values, which leave it out, may be far off.", "The remaining notes are on the crystal's structure and ground state.", "The crystal lies 11 meV per atom above another structure of this formula, one from the Materials Project in space group P6_3/mmc.", "In r²SCAN+rVV10, a gap as narrow as this crystal's is often half the real one, or less."]}, "run_times": {"this_property": ["r²SCAN+rVV10 finite-difference Γ-point phonons with their ground state (9 atoms, 192 k-points): 2.2 min on 16 vCPUs (AMD EPYC).", "r²SCAN DFPT permittivity and Born charges with their ground state (9 atoms, 192 k-points, 300-point k-mesh for the density and further k-points of its own for the field's response): 2.6 min on 16 vCPUs (Intel Xeon).", "r²SCAN+rVV10 single point with Berry-phase polarisation, 3 runs (9 atoms, 400 k-points): 66 to 67 s each on 4 vCPUs (Intel Xeon), summing to 3.3 min.", "r²SCAN+rVV10 single point with Berry-phase polarisation, 2 runs (9 atoms, 400 k-points): 34 to 43 s each on 16 vCPUs (Intel Xeon).", "Together these used 1.9 vCPU-hours."]}}